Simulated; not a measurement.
{"formula": "K2MnIn2O6", "space_group": "C2/m", "property": "band gap", "method": {"name": "HSE06, without phonons or spin–orbit coupling", "program": "dft", "known_error": "In our tests on 44 magnetic insulators of 3d metals, HSE06 missed the measured gap, mostly an edge of absorption, by 0.7 eV on average, and was usually too wide."}, "notes": ["Whether the gap is direct is judged in the zone of the magnetic cell, which is twice as large as the crystal's primitive cell and folds its bands.", "Excitations within a partly filled d shell can absorb light far below this gap.", "HSE06 with spin–orbit coupling isn't set up here for magnets.", "Spin–orbit coupling, which is left out, may change this gap.", "The remaining notes are on the crystal's structure and ground state.", "r²SCAN+U can choose the wrong magnetic order, or give one to a crystal that really has none."], "values": {"band_gap_eV": 3.8, "gap_type": "indirect", "least_direct_gap_eV": 3.92, "band_gap_with_spin_orbit_eV": null, "sizes_of_the_largest_moments_within_atomic_spheres_μB": {"Mn": 2.77}}, "structure": {"cell": {"a": 5.483, "b": 9.397, "c": 6.471, "beta": 106.35}, "sites": [["K", "4g", 0, 0.1679, 0], ["Mn", "2c", 0, 0, 0.5], ["In", "4h", 0, 0.3348, 0.5], ["O", "4i", 0.2407, 0, 0.3298], ["O", "8j", 0.2065, 0.1516, 0.6712]], "relaxed_in": "r²SCAN+U (U = 1.7 eV on Mn)", "starting_structure": "a calculated one from the Alexandria database"}, "ground_state": {"method": "r²SCAN+U", "program": "dft", "energy_above_hull_meV_per_atom": 25, "band_gap_eV": 2.66, "magnetic_order": "antiferromagnetic"}, "run_times": {"this_property": ["HSE06 single point with band energies (22 atoms, 24 k-points, bands at 7 k-points, spin-polarised): 48 s on 16 vCPUs (Intel Xeon)."]}}